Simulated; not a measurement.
{"formula": "Ca8Pt2Si", "space_group": "Cm", "property": "Bader charges", "method": {"name": "r²SCAN, with Bader's analysis of the density", "program": "our DFT code", "known_error": "In our tests on over 100 crystals, our DFT code's and VASP's mean charges of an element differed by 0.01 e in the median, and by about 0.3 e at most, in perchlorates, where our DFT code's match a calculation with all the electrons."}, "notes": ["Sites are numbered by element in the order of the structure's list, and are given only where an element's atoms differ by 0.05 e or more.", "A Bader charge is not an oxidation state: in a salt it's usually smaller, and in an alloy it also counts how the atoms share the space.", "Our own script averages the atoms' charges, and gives any maximum of the density on a bond between two like atoms of a non-metal or metalloid to those atoms.", "Electrons between the atoms, as in an electride, count as an atom's unless the density has a maximum there.", "The values leave out spin–orbit coupling."], "values": {"mean_charges_e": {"Ca": 1.18, "Pt": -3.38, "Si": -2.7}, "charges_of_unlike_sites_e": {"Ca1": 1.23, "Ca2": 1.21, "Ca3": 1.24, "Ca4": 1.13, "Ca5": 1.15}, "mean_basin_volumes_Å3": {"Ca": 18.9, "Pt": 60.8, "Si": 58.0}}, "structure": {"cell": {"a": 8.947, "b": 13.139, "c": 5.837, "beta": 105.44}, "sites": [["Ca", "2a", 0, 0, 0], ["Ca", "2a", 0.2675, 0, 0.6116], ["Ca", "4b", 0.1284, 0.2704, 0.8018], ["Ca", "4b", 0.3326, 0.3663, 0.3762], ["Ca", "4b", 0.4344, 0.1339, 0.2004], ["Pt", "4b", 0.1375, 0.1856, 0.3081], ["Si", "2a", 0.6315, 0, 0.9319]], "relaxed_in": "r²SCAN", "starting_structure": "a calculated one from the Alexandria database"}, "ground_state": {"method": "r²SCAN", "program": "our DFT code", "energy_above_hull_meV_per_atom": 108, "magnetic_order": "none"}, "run_times": {"this_property": ["Our DFT code, r²SCAN single point with Bader charges (11 atoms, 324 k-points): 19 s on 16 vCPUs (AMD EPYC)."]}}